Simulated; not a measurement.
{"title": "First ligand exchange, on zinc-blende ZnS(110), with one H₂S for each top Zn, a third of them split into SH and H: MoO₂Cl₂ binds at S–H and loses Cl as HCl", "sort": "first ligand exchange", "process": "Steps of this sort occur in a precursor's half-cycle of atomic layer deposition. These molecules and this surface are one of many combinations that were calculated for comparison, and need not be a working process.", "equation": "S–H* + MoO₂Cl₂ → S–MoO₂Cl* + HCl", "notation": "A star marks what is bound to the surface.", "surface": "zinc-blende ZnS(110), with one H₂S for each top Zn, a third of them split into SH and H", "molecules": ["MoO₂Cl₂, dichlorodioxomolybdenum", "HCl, hydrogen chloride"], "series": [{"series": "on several surfaces: MoO₂Cl₂ binds at X–H and loses Cl as HCl", "what_changes": "the surface", "here": "zinc-blende ZnS(110), with one H₂S for each top Zn, a third of them split into SH and H"}], "method": {"slab": "The slab was cut from the bulk crystal, with 5 atomic layers and a bare, relaxed back. The lowest 2 are held. The top's arrangement is the lowest in DFT of several that annealing with the learned potential PET-MAD-S proposed. The cell has r²SCAN+rVV10's own lattice constants. Its whole H₂S molecules would probably leave at the temperatures of deposition. For this record DFT relaxed all but the 24 held atoms of the slab's 78 (Zn₃₀H₁₂S₃₆), in a periodic cell of 11.39 by 10.74 Å at 90° (1.22 nm²) that is 27.5 Å high.", "dft": "Plane-wave PAW DFT in our DFT code, with a cutoff of 540 eV (around which the plane waves fade out), a 2×2 mesh of k-points shifted from Γ by 0.5 and 0.5 of a step, Gaussian smearing of 0.01 eV and a dipole correction. Each gas is one molecule in a box, at the same cutoff. Structures were converged on r²SCAN+rVV10's own forces, to 0.03 eV/Å unless a doubt says otherwise, by our optimiser, in which a learned potential only chooses the next point. Each energy is then a single point with a search for lower electronic states, magnetic ones included. The values in HSE06-D3(BJ), rev-vdW-DF2, RPBE and ωB97M-V are such single points on r²SCAN+rVV10's structures, and not those methods' own minima or saddles. RPBE has no dispersion term, so can put a state that dispersion binds, as it does a large adsorbed molecule, far too high.", "search": "Paths were searched with the potential PET-MAD (PET-MAD-S 1.6, learned from r²SCAN without spin), with D3(BJ) added. From 18 choices of reacting atoms it relaxed 256 poses with the bonds half made, tried to climb from 33 of them to saddles, and drove the bonds from 20 other starts, and found 42 paths, repeats included. The choices were of these sorts: at an SH₂ bonded to one Zn, with that group's own hydrogen; at an SH bonded to one Zn, with that group's own hydrogen; at an SH bonded to three Zn, with that group's own hydrogen; at an S atom bonded to three Zn, with the proton of a neighbour, an SH₂ bonded to one Zn; at an SH₂ bonded to one Zn, with that group's own hydrogen, from a start that also touches an S atom bonded to three Zn; at an SH bonded to one Zn, with that group's own hydrogen, from a start that also touches an SH₂ bonded to one Zn; at an SH₂ bonded to one Zn, with that group's own hydrogen, from a start that also touches an SH bonded to one Zn; at an SH bonded to one Zn, with that group's own hydrogen, from a start that also touches an S atom bonded to three Zn. A second learned potential made 174 further searches for saddles and relaxed 200 poses of the adsorbed gas. The path that is given began as the second potential's proposal. 9 of the lowest paths were then tried in DFT. The record gives one that runs downhill from the gas if there is one, and otherwise the lowest, preferring those without side reactions. Each saddle has a negative curvature in DFT, and was followed down on both sides. A lower path, or another reaction altogether, may exist. Any barrier between the gas and the path's start wasn't searched for in DFT.", "zero_point_terms": "They are harmonic, from the vibrations of 8 atoms at and around the reacting bonds, with all the others held. Each is for r²SCAN+rVV10's own states, and needn't suit a method whose value is between others.", "warnings": "The optimiser's points go through the program's interface for dynamics, which can warn of a trajectory's energy whenever the search jumps to an unrelated structure. A real change of electronic state at a given structure shows against its single point, and is then listed as a doubt."}, "known_errors": ["This sort of step missed our check against measurements. Against 4 measured apparent activation energies, of silanes with silica's OH and of water with Al–CH₃, with zero-point terms added, r²SCAN+rVV10 was off by 0.27 eV on average (31% of their mean size), and too low in 2. On the same structures the error was 0.26 eV (30%) in HSE06-D3(BJ), 0.28 eV (33%) in rev-vdW-DF2, 0.48 eV (56%) in RPBE. Of 5 differences over 0.3 eV between those cases, r²SCAN+rVV10 had the right sign in 3, and was off by 0.45 eV (55%) on average. One reference was measured in supercritical CO₂, and one is our slope through two measured rates. No barrier of a metal precursor, or on a nitride, was checked. As a rough test of energies, one molecule's ligand exchanges in r²SCAN+rVV10 released this share of a whole cycle's measured heat, which includes the film's condensation: 72% for Al₂O₃.", "In 97 random steps of this kind, searched with one potential, a second search with twice the tries found a path more than 0.1 eV lower, or one with no barrier, in 16, where barriers averaged 0.9 eV. Three slower ones hadn't ended, and neither search can find a mechanism that wasn't among its routes.", "On our structures, mostly of non-metals, VASP's single points repeated 133 of r²SCAN+rVV10's barriers to 0.008 eV on average (1% of their mean size), and 159 reaction energies to 0.012 eV (1%). A finer k-mesh moved such values by under 0.01 eV on average (under 1%), and by 0.17 eV at most.", "Energies are electronic ones, extrapolated to no smearing, with no zero-point, thermal or entropy terms and no spin–orbit coupling. They hold for this slab and coverage, and the slab's size wasn't varied for this case."], "reacting_bonds": {"site_and_mechanism": "at an SH bonded to one Zn, with that group's own hydrogen", "bonds_to_form": ["H64–Cl82", "Mo79–S63"], "bonds_to_break": ["S63–H64"], "bonds_free_to_break_or_stay": ["Mo79–Cl82"]}, "outcome": "One saddle was found on the path.", "values": [{"quantity": "barrier", "definition": "The energy of the saddle less that of the adsorbed complex. The path itself starts 0.06 eV above the latter, and no barrier between those two was calculated.", "eV": {"r²SCAN+rVV10": 0.78, "HSE06-D3(BJ)": 0.82, "rev-vdW-DF2": 0.76, "RPBE": 0.74, "ωB97M-V": 0.94}, "agreement": "The slab's 4 methods with dispersion span 0.18 eV, or 23% of r²SCAN+rVV10's value.", "zero_point_term_to_add_eV": {"r²SCAN+rVV10": -0.1}}, {"quantity": "saddle's energy from the gas", "definition": "The energy of the saddle less that of the reactants apart. It's negative where the saddle lies below the gas's level.", "eV": {"r²SCAN+rVV10": -0.05, "HSE06-D3(BJ)": -0.18, "rev-vdW-DF2": 0.04, "RPBE": 0.95, "ωB97M-V": 0.06}, "agreement": "The slab's 4 methods with dispersion disagree on the sign, and span 0.24 eV. RPBE, without dispersion, has the opposite sign to r²SCAN+rVV10.", "zero_point_term_to_add_eV": {"r²SCAN+rVV10": -0.07}}, {"quantity": "reverse barrier", "definition": "The energy of the saddle less that of the path's end.", "eV": {"r²SCAN+rVV10": 0.55, "HSE06-D3(BJ)": 0.61, "rev-vdW-DF2": 0.54, "RPBE": 0.48, "ωB97M-V": 0.71}, "agreement": "The slab's 4 methods with dispersion span 0.17 eV, or 31% of r²SCAN+rVV10's value.", "zero_point_term_to_add_eV": {"r²SCAN+rVV10": -0.07}}, {"quantity": "largest rise", "definition": "Each method's own largest rise from one state to a later one, between the reactants and the products, among the states that it calculated. In r²SCAN+rVV10 it's from the adsorbed complex to the saddle.", "eV": {"r²SCAN+rVV10": 0.78, "HSE06-D3(BJ)": 0.82, "rev-vdW-DF2": 0.76, "RPBE": 0.95, "ωB97M-V": 0.94}, "agreement": "The slab's 4 methods with dispersion span 0.18 eV, or 23% of r²SCAN+rVV10's value.", "zero_point_term_to_add_eV": {"r²SCAN+rVV10": -0.1}}, {"quantity": "adsorption energy", "definition": "The energy of the adsorbed complex less that of the reactants apart. It's negative where the gas binds, before it reacts. Only places near the reacting sites were searched.", "eV": {"r²SCAN+rVV10": -0.83, "HSE06-D3(BJ)": -1.0, "rev-vdW-DF2": -0.72, "RPBE": 0.21, "ωB97M-V": -0.88}, "agreement": "The slab's 4 methods with dispersion agree on the sign, and span 0.28 eV, or 34% of r²SCAN+rVV10's value. RPBE, without dispersion, has the opposite sign to r²SCAN+rVV10.", "zero_point_term_to_add_eV": {"r²SCAN+rVV10": 0.03}}, {"quantity": "reaction energy", "definition": "The energy of the products apart less that of the reactants apart. It's negative where the step releases energy. The surface after was relaxed from this path's end, and may not be in its lowest form.", "eV": {"r²SCAN+rVV10": -0.26, "HSE06-D3(BJ)": -0.43, "rev-vdW-DF2": -0.2, "RPBE": 0.3, "ωB97M-V": -0.32}, "agreement": "The slab's 4 methods with dispersion agree on the sign, and span 0.23 eV, or 88% of r²SCAN+rVV10's value. RPBE, without dispersion, has the opposite sign to r²SCAN+rVV10.", "zero_point_term_to_add_eV": {"r²SCAN+rVV10": -0.05}}, {"quantity": "reaction energy to the lowest product found", "definition": "The same equation's energy, to the lowest product of a separate search over sites and conformers, which a learned potential proposed and DFT relaxed. No path to that product was calculated. This case's series take this value. Its route or site, before it relaxed: at an SH bonded to one Zn, with that group's own hydrogen, from a start that also touches an SH₂ bonded to one Zn. In it S61 is bonded to Mo79 and Zn49; S69 is bonded to H70, H77 and Zn53; Mo79 is bonded to O80, O81, S61 and Cl82.", "eV": {"r²SCAN+rVV10": -0.34, "HSE06-D3(BJ)": -0.56, "rev-vdW-DF2": -0.29, "RPBE": 0.28, "ωB97M-V": -0.41}, "agreement": "The slab's 4 methods with dispersion agree on the sign, and span 0.27 eV, or 79% of r²SCAN+rVV10's value. RPBE, without dispersion, has the opposite sign to r²SCAN+rVV10."}, {"quantity": "reaction energy before anything leaves", "definition": "The energy of the path's end less that of the reactants apart.", "eV": {"r²SCAN+rVV10": -0.6, "HSE06-D3(BJ)": -0.79, "rev-vdW-DF2": -0.49, "RPBE": 0.46, "ωB97M-V": -0.65}, "agreement": "The slab's 4 methods with dispersion agree on the sign, and span 0.30 eV, or 50% of r²SCAN+rVV10's value. RPBE, without dispersion, has the opposite sign to r²SCAN+rVV10.", "zero_point_term_to_add_eV": {"r²SCAN+rVV10": -0.01}}, {"quantity": "desorption energy of what leaves", "definition": "The energy of the products apart less that of the path's end. It includes the surface's relaxation afterwards, and no barrier to it was searched for.", "eV": {"r²SCAN+rVV10": 0.34, "HSE06-D3(BJ)": 0.36, "rev-vdW-DF2": 0.3, "RPBE": -0.17, "ωB97M-V": 0.33}, "agreement": "The slab's 4 methods with dispersion agree on the sign, and span 0.06 eV, or 18% of r²SCAN+rVV10's value. RPBE, without dispersion, has the opposite sign to r²SCAN+rVV10.", "zero_point_term_to_add_eV": {"r²SCAN+rVV10": -0.04}}], "rate_constants": {"about": "log₁₀ of rates in s⁻¹ over one saddle at one site, by harmonic transition-state theory. Each takes its method's energies, and r²SCAN+rVV10's quantum vibrations of the atoms that the zero-point terms cover, with those under 50 cm⁻¹ raised to that. The spread is that of the methods with dispersion. It isn't the whole error, since tunnelling, other paths, anharmonic motion and the other atoms' entropy are left out. None is given where a barrier is too low for the theory, or from a molecule that the method binds by under 3kT. They haven't been checked against measurements, and aren't rates of growth or etching.", "tables": [{"of": "From the gas over the saddle. It's for a free site and an ideal gas at 1 Torr, and holds while adsorbed molecules mostly desorb again. None is given where they would mostly fill the site.", "rates": [{"celsius": 100, "log10_per_second": {"r²SCAN+rVV10": 1.4, "HSE06-D3(BJ)": null, "rev-vdW-DF2": 0.1, "RPBE": -12.1, "ωB97M-V": -0.1}}, {"celsius": 200, "log10_per_second": {"r²SCAN+rVV10": 1.2, "HSE06-D3(BJ)": 2.6, "rev-vdW-DF2": 0.2, "RPBE": -9.4, "ωB97M-V": 0.0}, "spread_in_decades": 2.6}, {"celsius": 300, "log10_per_second": {"r²SCAN+rVV10": 1.1, "HSE06-D3(BJ)": 2.2, "rev-vdW-DF2": 0.3, "RPBE": -7.7, "ωB97M-V": 0.1}, "spread_in_decades": 2.1}, {"celsius": 400, "log10_per_second": {"r²SCAN+rVV10": 1.1, "HSE06-D3(BJ)": 2.0, "rev-vdW-DF2": 0.4, "RPBE": -6.4, "ωB97M-V": 0.2}, "spread_in_decades": 1.8}]}, {"of": "From the adsorbed complex over the saddle. The molecule can desorb instead, so this doesn't rank gases by how readily they react.", "rates": [{"celsius": 100, "log10_per_second": {"r²SCAN+rVV10": 3.6, "HSE06-D3(BJ)": 2.9, "rev-vdW-DF2": 3.8, "RPBE": null, "ωB97M-V": 1.4}, "spread_in_decades": 2.4}, {"celsius": 200, "log10_per_second": {"r²SCAN+rVV10": 5.5, "HSE06-D3(BJ)": 5.0, "rev-vdW-DF2": 5.7, "RPBE": null, "ωB97M-V": 3.8}, "spread_in_decades": 1.9}, {"celsius": 300, "log10_per_second": {"r²SCAN+rVV10": 6.8, "HSE06-D3(BJ)": 6.4, "rev-vdW-DF2": 7.0, "RPBE": null, "ωB97M-V": 5.4}, "spread_in_decades": 1.6}, {"celsius": 400, "log10_per_second": {"r²SCAN+rVV10": 7.7, "HSE06-D3(BJ)": 7.4, "rev-vdW-DF2": 7.8, "RPBE": null, "ωB97M-V": 6.5}, "spread_in_decades": 1.3}]}, {"of": "Backwards from the path's end over the saddle. The molecule can desorb instead, so this doesn't rank gases by how readily they react.", "rates": [{"celsius": 100, "log10_per_second": {"r²SCAN+rVV10": 5.3, "HSE06-D3(BJ)": 4.4, "rev-vdW-DF2": 5.4, "RPBE": null, "ωB97M-V": 3.1}, "spread_in_decades": 2.3}, {"celsius": 200, "log10_per_second": {"r²SCAN+rVV10": 6.7, "HSE06-D3(BJ)": 6.0, "rev-vdW-DF2": 6.8, "RPBE": null, "ωB97M-V": 4.9}, "spread_in_decades": 1.9}, {"celsius": 300, "log10_per_second": {"r²SCAN+rVV10": 7.6, "HSE06-D3(BJ)": 7.0, "rev-vdW-DF2": 7.6, "RPBE": null, "ωB97M-V": 6.1}, "spread_in_decades": 1.5}, {"celsius": 400, "log10_per_second": {"r²SCAN+rVV10": 8.2, "HSE06-D3(BJ)": 7.7, "rev-vdW-DF2": 8.3, "RPBE": null, "ωB97M-V": 6.9}, "spread_in_decades": 1.4}]}]}, "notes": ["The search met a form of the surface 0.06 eV below the one that it began from, and energies count from the lower. A state that doesn't share that form may be too high by about as much."], "states": {"about": "All of these are r²SCAN+rVV10's, unless a key names another method. An atom's number is its place in the cell, and a bonded neighbour is any atom within about 1.3 times the sum of the covalent radii, which at a saddle can be a mere contact. Energies count from the surface before the step, with any arriving gas far away. An imaginary wavenumber is from DFT's curvature along a direction that the optimiser's model gave, so its size is a lower limit. Stiff vibrations are the harmonic ones above 1300 cm⁻¹, of the atoms around the reacting bonds alone. A slab's gap and edges are those of the whole thin slab at its k-points, surface states and underside included, so they aren't the material's own. Those points omit Γ, so they can overstate even the slab's gap, and serve only to compare states. Where a molecule has no bound empty level, its LUMO is a state of its box. The dipole is the whole cell's, and is positive where its positive end is on top.", "in_order": [{"state": "the surface before the step", "is": "a minimum", "lengths_Å": {"S63–H64": 1.35}, "stiff_vibrations_per_cm": [2580], "bonded_neighbours_Å": {"S63": "H64 1.35, Zn50 2.27", "H64": "S63 1.35"}, "bader_charges_e": {"S63": -0.52, "H64": 0.0}, "gap_eV": {"r²SCAN+rVV10": 3.69, "HSE06-D3(BJ)": 4.39}, "band_edges_from_the_vacuum_eV": {"r²SCAN+rVV10": {"highest_filled": -5.94, "lowest_empty": -2.25}, "HSE06-D3(BJ)": {"highest_filled": -6.4, "lowest_empty": -2.01}}, "dipole_e_Å": 0.39}, {"state": "the arriving gas", "is": "a molecule of MoO₂Cl₂", "lengths_Å": {"Mo79–Cl82": 2.25}, "bonded_neighbours_Å": {"Mo79": "O80 1.68, O81 1.68, Cl83 2.25, Cl82 2.25", "Cl82": "Mo79 2.25"}, "bader_charges_e": {"Mo79": 2.46, "Cl82": -0.48}, "homo_lumo_gap_eV": {"r²SCAN+rVV10": 4.18, "HSE06-D3(BJ)": 5.28}}, {"state": "the adsorbed complex", "is": "a minimum off the path, the lowest that was found with the gas whole, which may lie at another site", "energy_eV": -0.83, "lengths_Å": {"Mo79–Cl82": 2.28, "Mo79–S63": 2.66, "O80–H74": 1.87}, "stiff_vibrations_per_cm": [2577], "bonded_neighbours_Å": {"S63": "H64 1.35, Zn50 2.33, Mo79 2.66", "H74": "S67 1.36", "Mo79": "O81 1.68, O80 1.71, Cl82 2.28, Cl83 2.34, S63 2.66", "O80": "Mo79 1.71", "Cl82": "Mo79 2.28"}, "bader_charges_e": {"S63": -0.47, "H74": 0.14, "Mo79": 2.46, "O80": -0.86, "Cl82": -0.49, "sum over the atoms from the gas": -0.21}, "gap_eV": {"r²SCAN+rVV10": 1.79, "HSE06-D3(BJ)": 2.6}, "dipole_e_Å": 0.0}, {"state": "the path's start", "is": "a minimum", "energy_eV": -0.77, "lengths_Å": {"H64–Cl82": 3.05, "Mo79–S63": 2.6, "S63–H64": 1.35, "Mo79–Cl82": 2.34}}, {"state": "the saddle", "is": "a saddle", "energy_eV": -0.05, "lengths_Å": {"H64–Cl82": 1.58, "Mo79–S63": 2.38, "S63–H64": 1.59, "Mo79–Cl82": 2.79}, "angles_deg": {"S63–H64–Cl82": 144, "Mo79–Cl82–H64": 65, "H64–S63–Mo79": 78, "Cl82–Mo79–S63": 71}, "imaginary_wavenumber_per_cm": 433, "bonded_neighbours_Å": {"S63": "H64 1.59, Zn50 2.35, Mo79 2.38", "H64": "Cl82 1.58, S63 1.59", "Mo79": "O81 1.69, O80 1.70, Cl83 2.27, Cl82 2.79, S63 2.38", "Cl82": "H64 1.58, Mo79 2.79"}, "bader_charges_e": {"S63": -0.79, "H64": 0.33, "Mo79": 2.39, "Cl82": -0.55}, "gap_eV": {"r²SCAN+rVV10": 2.18, "HSE06-D3(BJ)": 2.99}, "dipole_e_Å": 0.04}, {"state": "the path's end", "is": "a minimum", "energy_eV": -0.6, "lengths_Å": {"H64–Cl82": 1.31, "Mo79–S63": 2.24, "S63–H64": 3.14, "Mo79–Cl82": 4.46}, "stiff_vibrations_per_cm": [2496], "bonded_neighbours_Å": {"S63": "Mo79 2.24, Zn50 2.34", "H64": "Cl82 1.31", "Mo79": "O81 1.70, O80 1.71, S63 2.24, Cl83 2.25", "Cl82": "H64 1.31"}, "bader_charges_e": {"S63": -0.82, "H64": 0.32, "Mo79": 2.33, "Cl82": -0.37}, "gap_eV": {"r²SCAN+rVV10": 2.1, "HSE06-D3(BJ)": 2.83}, "dipole_e_Å": 0.12}, {"state": "the surface after the step", "is": "a minimum", "lengths_Å": {"Mo79–S63": 2.24}, "bonded_neighbours_Å": {"S63": "Mo79 2.24, Zn50 2.35", "Mo79": "O81 1.70, O80 1.71, S63 2.24, Cl83 2.26"}, "bader_charges_e": {"S63": -0.82, "Mo79": 2.33}, "gap_eV": {"r²SCAN+rVV10": 2.02, "HSE06-D3(BJ)": 2.75}, "band_edges_from_the_vacuum_eV": {"r²SCAN+rVV10": {"highest_filled": -6.17, "lowest_empty": -4.15}, "HSE06-D3(BJ)": {"highest_filled": -6.63, "lowest_empty": -3.88}}, "dipole_e_Å": 0.23}, {"state": "the leaving gas", "is": "a molecule of HCl", "lengths_Å": {"H64–Cl82": 1.28}, "stiff_vibrations_per_cm": [2971], "bonded_neighbours_Å": {"H64": "Cl82 1.28", "Cl82": "H64 1.28"}, "bader_charges_e": {"H64": 0.29, "Cl82": -0.29}, "homo_lumo_gap_eV": {"r²SCAN+rVV10": 7.77, "HSE06-D3(BJ)": 8.29}}]}, "structures": {"about": "Positions in Å of the reacting groups and the atoms that hold them, with the vacuum along +z. The slab is periodic in its plane, so two bonded atoms may be printed a cell apart. The minima and saddles are r²SCAN+rVV10's.", "the path's start": "Zn50 3.60 5.40 13.69; S63 3.44 6.78 15.54; H64 4.47 7.64 15.36; Mo79 3.98 5.35 17.65; O80 5.20 4.53 16.79; O81 2.45 4.74 17.25; Cl82 4.60 7.48 18.40; Cl83 4.21 4.56 19.77", "the saddle": "Zn50 3.60 5.38 13.67; S63 3.40 6.81 15.53; H64 4.47 7.66 16.35; Mo79 3.84 5.41 17.41; O80 5.31 4.63 17.10; O81 2.62 4.30 17.02; Cl82 5.12 7.86 17.77; Cl83 3.45 5.70 19.63", "the path's end": "Zn50 3.60 5.39 13.69; S63 3.63 6.86 15.51; H64 5.59 9.26 16.06; Mo79 3.78 5.39 17.20; O80 5.18 4.46 16.92; O81 2.42 4.36 17.14; Cl82 5.73 9.39 17.35; Cl83 3.88 6.46 19.18"}, "run_times": ["search for the step's paths with the learned potential PET-MAD and D3(BJ) (83 atoms): 2,156 s on 16 vCPUs (AMD EPYC).", "first guesses at the step's saddles with the learned potential PET-MAD and D3(BJ) (83 atoms): 307 s on 16 vCPUs (AMD EPYC).", "searches for saddles and their ends with a learned potential, and not DFT, 3 runs (83 atoms): 23 to 161 s each on one shared H100.", "turning groups about their bonds, with no energies: 3 s on 4 vCPUs (AMD EPYC).", "relaxations with a learned potential, and not DFT, 2 runs (81 to 83 atoms): 20 to 41 s each on one shared H100.", "checks of the proposed structures with the learned potential PET-MAD and D3(BJ), 2 runs (83 atoms): 41 to 135 s each on 8 vCPUs (AMD EPYC, Intel Xeon).", "r²SCAN+rVV10 relaxation in our DFT code, with the learned potential PET-MAD choosing the steps, 12 runs (78 to 83 atoms): 69 to 194 s each on 16 vCPUs (AMD EPYC, Intel Xeon).", "r²SCAN+rVV10 single point in our DFT code, with a search for lower electronic states, 15 runs (78 to 83 atoms): 117 to 459 s each on 16 vCPUs (AMD EPYC, Intel Xeon).", "r²SCAN+rVV10 relaxation of a molecule in our DFT code, with the learned potential PET-MAD choosing the steps, 2 runs (2 to 5 atoms): 16 to 17 s each on 8 vCPUs (AMD EPYC, Intel Xeon).", "r²SCAN+rVV10 single point of a molecule in our DFT code, with a search for lower electronic states, 2 runs (2 to 5 atoms): 22 to 25 s each on 8 vCPUs (AMD EPYC, Intel Xeon).", "r²SCAN+rVV10 search for saddles and their ends in our DFT code, with the learned potential PET-MAD choosing the steps (83 atoms): 1,341 s on 16 vCPUs (AMD EPYC).", "search for the lowest product with the learned potential PET-MAD and D3(BJ) (83 atoms): 314 s on 16 vCPUs (AMD EPYC).", "rev-vdW-DF2 single point in our DFT code, with a search for lower electronic states, 2 runs (78 to 81 atoms): 89 to 98 s each on 16 vCPUs (AMD EPYC).", "RPBE single point in our DFT code, with a search for lower electronic states, 2 runs (78 to 81 atoms): 65 to 88 s each on 16 vCPUs (AMD EPYC).", "HSE06-D3(BJ) single point in our DFT code, with a search for lower electronic states, 2 runs (78 to 81 atoms): 23 to 24 s each on one H200.", "ωB97M-V single point in our DFT code, with a search for lower electronic states, 2 runs (78 to 81 atoms): 62 to 69 s each on one H200.", "rev-vdW-DF2 single point of a molecule in our DFT code, with a search for lower electronic states, 2 runs (2 to 5 atoms): 18 to 20 s each on 8 vCPUs (AMD EPYC).", "RPBE single point of a molecule in our DFT code, with a search for lower electronic states, 2 runs (2 to 5 atoms): 9 to 11 s each on 8 vCPUs (AMD EPYC).", "HSE06-D3(BJ) single point of a molecule in our DFT code, with a search for lower electronic states, 2 runs (2 to 5 atoms): 18 to 19 s each on 8 vCPUs (AMD EPYC).", "ωB97M-V single point of a molecule in our DFT code, with a search for lower electronic states, 2 runs (2 to 5 atoms): 39 to 51 s each on 8 vCPUs (AMD EPYC).", "rev-vdW-DF2 single points on 4 structures in our DFT code, with a search for lower electronic states (83 atoms): 398 s on 16 vCPUs (AMD EPYC).", "RPBE single points on 4 structures in our DFT code, with a search for lower electronic states (83 atoms): 307 s on 16 vCPUs (AMD EPYC).", "HSE06-D3(BJ) single points on 4 structures in our DFT code, with a search for lower electronic states (83 atoms): 76 s on one H200.", "ωB97M-V single points on 4 structures in our DFT code, with a search for lower electronic states (83 atoms): 260 s on one H200.", "r²SCAN+rVV10 force constants by finite differences in our DFT code, 5 runs (78 to 83 atoms): 286 to 854 s each on 16 vCPUs (AMD EPYC, Intel Xeon).", "r²SCAN+rVV10 force constants by finite differences in our DFT code, 2 runs (2 to 5 atoms): 39 to 70 s each on 8 vCPUs (AMD EPYC)."]}